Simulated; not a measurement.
{"formula": "HfZrZn2Ga", "space_group": "Amm2", "property": "relaxed structure and formation energy", "method": {"name": "r²SCAN", "program": "dft", "known_error": "On alloys and other crystals with few anions or none in our tests, it missed measured formation enthalpies by 0.05 eV per atom and volumes by 1.5% on average. Its competing phases and elements may have used any of our builds. Put on one zero, their energies agreed within 0.13 meV per atom in nine of ten, but about one magnetic run in fifty ended in another state."}, "notes": ["A learned potential took the relaxation's first steps, and DFT finished it. No distortion of lower symmetry was looked for, except any that an order of spins or orbitals brings, so the crystal may be unstable against one.", "The values with spin–orbit coupling rest on a further run, with no atom moved. All the others leave it out.", "The hull is built from a list of measured and predicted phases of these elements, in the same method. Most of those were relaxed by a learned potential and then loosely by DFT, which in a few left the potential's cell as it was.", "In our tests the cohesive energies of 22 transition metals missed by 0.4 eV per atom on average, and a compound carries its elements' errors in proportion.", "The states at the Fermi level are averaged over about 0.1 eV.", "A label such as Zn1 counts that element's sites, in the structure's order.", "Our list of phases has no other structure of this formula, so none was compared."], "structure": {"cell": {"a": 3.13, "b": 4.206, "c": 13.139}, "sites": [["Hf", "2a", 0, 0, 0], ["Zr", "2a", 0, 0, 0.2331], ["Zn", "2b", 0.5, 0, 0.4177], ["Zn", "2b", 0.5, 0, 0.8182], ["Ga", "2b", 0.5, 0, 0.616]], "relaxed_in": "r²SCAN", "before_relaxation": {"source": "a calculated one from the Open Quantum Materials Database", "space_group": "Amm2", "cell": {"a": 3.132, "b": 4.244, "c": 13.242}, "sites": [["Hf", "2a", 0, 0, 0], ["Zr", "2a", 0, 0, 0.2311], ["Zn", "2b", 0.5, 0, 0.4173], ["Zn", "2b", 0.5, 0, 0.8171], ["Ga", "2b", 0.5, 0, 0.6153]]}}, "values": {"formation_energy_eV_per_atom": -0.395, "energy_above_hull_meV_per_atom": 72, "cohesive_energy_eV_per_atom": 3.96, "band_gap_eV": 0.0, "states_at_fermi_level_per_eV_per_atom": 0.4, "unenhanced_sommerfeld_coefficient_mJ_per_K2_per_mol_of_atoms": 0.95, "density_g_per_cm3": 9.03, "volume_Å3_per_atom": 17.29, "magnetic_order": "none", "formation_energy_with_spin_orbit_eV_per_atom": -0.394, "band_gap_with_spin_orbit_eV": 0.0, "states_at_fermi_level_with_spin_orbit_per_eV_per_atom": 0.4, "dimensions_of_bonding": 3, "is_polar": true, "nearest_neighbours_Å": {"Zn–Zn": 2.48, "Zn–Ga": 2.61, "Hf–Zn": 2.84, "Zr–Zn": 2.85}, "neighbours": {"Hf": "6 Zn (4 at 2.84 and 2 at 2.86 Å), 4 Ga at 3.03 Å, 1 Zr at 3.06 Å and 2 Hf at 3.13 Å", "Zr": "6 Zn (4 at 2.85 and 2 at 2.89 Å), 4 Ga at 3.04 Å, 1 Hf at 3.06 Å and 2 Zr at 3.13 Å", "Zn1": "4 Zn (2 at 2.48 and 2 at 3.13 Å), 1 Ga at 2.61 Å, 4 Hf at 2.84 Å and 2 Zr at 2.89 Å", "Zn2": "4 Zn (2 at 2.48 and 2 at 3.13 Å), 1 Ga at 2.66 Å, 4 Zr at 2.85 Å and 2 Hf at 2.86 Å", "Ga": "2 Zn at 2.61 and 2.66 Å (180° apart), 4 Hf at 3.03 Å, 4 Zr at 3.04 Å and 2 Ga at 3.13 Å [cuboctahedron]"}, "lowest_mixture_of_other_formulas": [{"formula": "ZrZn2", "space_group": "Fd-3m", "share_of_atoms": 0.6, "formation_energy_eV_per_atom": -0.374, "structure_is_from": "the Materials Project"}, {"formula": "HfGa", "space_group": "I4_1/amd", "share_of_atoms": 0.4, "formation_energy_eV_per_atom": -0.604, "structure_is_by_analogy": true}], "energy_above_that_mixture_meV_per_atom": 72}, "notes_on_the_results": {"notes": ["The formation energy is relative to hcp Hf, ω-Zr (lower in r²SCAN than its usual form), hcp Zn and α-Ga.", "The HfGa in the mixture lies 29 meV per atom below a measured form, which is in space group Pbcm (COD 1522450).", "No lower state came from starting with parallel or opposed spins."]}, "run_times": {"relaxation_and_ground_state": ["The learned potential PET-MAD, first guess at the structure, which DFT may not use (5 atoms): 10 s on 4 vCPUs (AMD EPYC).", "r²SCAN single point, 8 runs: from 10 s (5 atoms, 96 k-points, spin-polarised) to 37 s (10 atoms, 192 k-points, spin-polarised, light settings) on 4 vCPUs (AMD EPYC), summing to 2.7 min.", "r²SCAN single point, 2 runs (10 atoms, 192 k-points, spin-polarised, light settings): 11 to 14 s each on 16 vCPUs (AMD EPYC).", "r²SCAN relaxation (5 atoms, 432 k-points, 5 steps): 23 s on 4 vCPUs (AMD EPYC).", "r²SCAN single point with band energies (5 atoms, 576 k-points, bands at 415 k-points): 39 s on 4 vCPUs (AMD EPYC).", "r²SCAN single point with density of states (5 atoms, 256 k-points, 2,048-point k-mesh for the density of states): 25 s on 4 vCPUs (AMD EPYC).", "r²SCAN+SOC single point with density of states (5 atoms, 256 k-points, 2,048-point k-mesh for the density of states): 23 s on 16 vCPUs (AMD EPYC).", "Together these used 30 vCPU-minutes."]}}